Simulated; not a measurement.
{"film": "amorphous In–Si oxide (In:Si = 5:1)", "defect": "one added H", "series": "Added H atoms in amorphous In–Si oxide (In:Si = 5:1), from site to site", "method": "Plane-wave PAW DFT in our DFT code, at the one k-point (¼, ¼, ¼) and at the film's own fixed lattice. r²SCAN found the structures, with the middle of a smooth cutoff at 330 eV in the searches and then at 540 eV. HSE06, DD-PBE0 and HISS are single points at those structures, at 510 eV. DD-PBE0 has 1/ε∞ = 0.274 of exact exchange, by the film's calculated ε∞, and HISS is a double range-separated hybrid. An even number of electrons was relaxed without spin, and then tested for a lower magnetic state in r²SCAN, but in the hybrids only at saddles with a narrow gap. \"HSE06, relaxed\" is no single point, but has each structure converged again in HSE06. At each charge DFT relaxed starting structures about the site, and for a full shell that stayed there a learned potential proposed more. The lowest form at the site was taken, which needn't be the lowest in the cell. Where hops were searched, it then settled, step by step, into any lower minimum that it reaches with its electrons kept, either over less than 0.2 eV or, if that minimum is no hop away, by a way no higher than its lowest hop. Values are for the settled form unless they say otherwise. H was searched throughout one sphere, of radius 3.5 Å about an O, so its forms lie at different places. At +1 it's a hydroxyl. At −1 it was searched as H⁻ on metal, and separately as a hydroxyl beside two electrons that metals trap within 4.2 Å of the H, and a level takes the lower of those in each method unless it says otherwise. That second search mostly began by drawing two metals together as the O between them made way, or by making room for a lone pair on any Sn, Sb or Ge. It had no learned potential, hops or settling, so how fast its form arises is unknown, and charge 0 wasn't started from it. A hop moves an O or H by over 1.5 Å to another site, or changes what an H is bonded to. It keeps any trapped electrons at every minimum and saddle on its way, and in r²SCAN has a barrier back of at least 0.15 eV. Its barrier is r²SCAN's highest saddle over the start, with no zero-point energy or correction for images. Where it has several, those within 0.1 eV of that one were tested too, and some lower ones, as where its prefactor is large. Its rate adds the waiting time over any of them that lengthens the wait by a quarter or more in some method. An untested one may still be the slowest. A rate is along that one way, and counts no time in any minimum but the start. A hop's end may fall further. A single hop may be undone, so these aren't the activation energies of diffusion. Climbing-image nudged elastic bands (NEBs) ran towards the likeliest neighbouring minima. A saddle was sought at each hump, and any that converged was relaxed down both sides, until saddles, or NEBs with no hump, joined the two ends, or a few rounds had run. The lowest hops found are given, with each sort of end in turn. Rates are from harmonic transition-state theory with quantum modes and no thermal expansion, times Skodje and Truhlar's tunnelling factor for a parabolic barrier. A prefactor is one saddle's rate divided by exp(−barrier/kT), so it includes the zero-point energy, which the barrier leaves out. Every method's rate has r²SCAN's prefactor, in which any other mode within 15 cm⁻¹ of zero counts as 15. The modes are the whole cell's, at the lower cutoff. Structures and charges are r²SCAN's. A metal counts as bonded to O and to H within 2.65 and 2.45 Å for In and 2.15 and 1.95 Å for Si. A bond to O is broken or made if it passes that by 0.15 Å on both sides. Coordinates are in Å from the O, the vacant site, the H or the middle of two H.", "film's_making": "The film is modelled by 6 cubic and periodic cells of 155 atoms, with no surface and no hydrogen of their own. They're fully oxidised (In at +3, Si at +4), so no cation dopes them, and they have no carriers. A learned potential cooled each from a melt, at 30 K/ps from 1,900 to 700 K, at no pressure. Its cations began mixed at random, and cells so small can't show whether they would separate. r²SCAN relaxed the cells to zero pressure, though a cube keeps a shear stress, mostly of 1 to 2 GPa, and aged them: it put a vacancy (neutral, and +2) or a proton at each O, or a hydride beside each metal atom, relaxed, undid that and relaxed again, and kept forms that were over 0.04 eV lower with no O–O or metal–metal bond. A wider search can still find lower ones. A sputtered or ALD film isn't made so, and its structure may differ.", "known_errors": "A random sample of defects was repeated, across some tens of amorphous oxides of In or Sn with various other cations. At the same structures, 55 r²SCAN barriers differed in VASP by 0.04 eV (root mean square; 5% of their mean). Against the RPA at the same structures, 227 barriers differed by 14% of their mean in r²SCAN, 8% in HSE06, 7% in DD-PBE0 and 18% in HISS (root mean squares). On average r²SCAN's were 7% lower, and HISS's 7% higher. The following tests are of the same methods in amorphous In–Ga–Zn oxides, and not in this film. At 34 sites r²SCAN's search was repeated with twice the effort and another seed. Of their 50 lowest barriers, 37 stayed within 0.05 eV. The rest moved by a median of 24%, and three several-fold, mostly as the defect began in another form. At the full cutoff and with opposite finite differences, 12 hops' r²SCAN prefactors moved by 0.08 of a decade (root mean square; 20%), but the harmonic approximation itself wasn't tested. Converged again in cells eight times as large, in r²SCAN at the lower cutoff, 61 barriers moved by 0.10 eV (root mean square; 12% of their mean), and most where the defect rearranges the film widely. Nine more had saddles whose filled level lay over r²SCAN's conduction edge or within 0.3 eV of it, and at least four of those ionised. Even with their electrons kept at the defect, the nine fell by 25% on average (17% in HSE06 at those structures), and two by over 75%. ", "lab_check": "Nothing that this method gives for defects in this film has been checked against measurements. Against six measured amorphous oxides with Sn or Mg, HSE06's gaps were on average 31% too narrow, and HISS's and DD-PBE0's 12 and 15% off (root mean squares). What follows is of the same method in oxides of In, Ga and Zn alone. We found no measurement of single hops in a film, or of H⁻'s, so only H⁺'s long-range diffusion was tested. For H⁺ in crystalline In₂O₃, HSE06's diffusivity at 450 °C was 6 times the measured one, within our bar of 30 times, but its activation energy was 44% (0.21 eV) too high, which misses our bar of 25%. In amorphous InGaZnO₄, HSE06's diffusivity (a geometric mean of eight cells) was off from four measured ones by a factor of 12 (from the logarithms' root mean square), within the bar of 30, being about 12 times too low at 100 °C and 19 times too high at 400. Its activation energy was 54% (0.44 eV) over the slope through those four, which misses the bar of 25%, and the other methods' were 46 to 68% over. The search was widened after the first comparison, in which HSE06 had a factor of 14 and 61%. The four are from one study, by way of a later paper's figure, of films rich in H whose ratio we took to be 1:1:1, and don't lie on one line: deuterium's slope up to 200 °C is 0.89 eV, and H's from 300 °C is 1.29. In crystalline ZnO, where we set no bar as measured slopes disagree, HSE06's diffusivity at 300 °C was about 85 times two measured ones, which traps may lower. Models of films' anneals and transistors' drift that were built on like calculations have missed their tests against measurements.", "cell": {"atoms": "In50 Si10 O95", "side_Å": 12.66, "film's_density_g/cm³": 6.14}, "site": "cell 4, site 76, an O that was chosen at random, apart from its cell's others", "charges": [{"charge": "+1", "start": {"hydrogen_is": "a hydroxyl", "hydrogen": [{"nearest_O_Å": 0.979, "next_O_Å": 2.17, "between_those_O_Å": 3.14, "nearest_O's_metals": "In at 2.19 Å (5 O), In at 2.24 Å (5 O), In at 2.38 Å (6 O)", "Bader_charge_e": 0.6}]}, "search": "12 relaxations at neighbouring places, 33 NEBs and 47 saddles", "hops": [{"hop": "the proton moves to another O", "saddles_on_the_way": 1, "H_moves_Å": [1.81], "film's_change": {"furthest_move": "In by 0.33 Å", "bonds_made": "1 In–O"}, "saddle": {"its_unstable_mode_moves_most": "H", "hydrogen": [{"nearest_O_Å": 1.138, "next_O_Å": 1.33, "between_those_O_Å": 2.39, "nearest_O's_metals": "In at 2.08 Å (5 O), In at 2.18 Å (6 O), In at 2.49 Å (6 O)", "Bader_charge_e": 0.61}], "atoms_within_3.5_Å_of_the_moving_H_xyz": "H 0.00 0.00 0.00; O -0.07 0.85 0.75; O 0.34 -1.23 -0.35; In 1.57 -0.16 1.54; In -2.23 0.71 0.48; O -1.86 0.37 -1.47; In 1.72 -1.17 -1.85; O 1.14 1.30 -2.41; In -1.41 -2.74 -0.67; O -2.75 -1.60 0.46; O -2.39 -0.03 2.46", "imaginary_wavenumber_cm⁻¹": 635}, "end": {"hydrogen_is": "a hydroxyl", "hydrogen": [{"nearest_O_Å": 0.995, "next_O_Å": 1.69, "between_those_O_Å": 2.65, "nearest_O's_metals": "In at 2.07 Å (5 O), In at 2.48 Å (5 O), In at 2.53 Å (5 O)", "Bader_charge_e": 0.62}]}, "end_over_the_start_eV": {"r²SCAN": -0.3, "HSE06": -0.32, "DD-PBE0": -0.32, "HISS": -0.32, "HSE06, relaxed": -0.32}, "barrier_eV": {"r²SCAN": 0.37, "HSE06": 0.42, "DD-PBE0": 0.44, "HISS": 0.53, "HSE06, relaxed": 0.4}, "barrier's_range_across_methods": {"eV": 0.16, "percent_of_their_mean": 36}, "zero-point_change_eV": -0.13, "rates": {"100 °C": {"prefactor_THz": 360.0, "log10_of_the_rate_per_second": {"r²SCAN": 9.6, "HSE06": 8.9, "DD-PBE0": 8.6, "HISS": 7.5, "HSE06, relaxed": 9.1}, "range_in_decades": 2.1, "H's_rate_over_D's": 3.7}, "250 °C": {"prefactor_THz": 120.0, "log10_of_the_rate_per_second": {"r²SCAN": 10.5, "HSE06": 10.0, "DD-PBE0": 9.8, "HISS": 9.0, "HSE06, relaxed": 10.2}, "range_in_decades": 1.5, "H's_rate_over_D's": 2.6}, "400 °C": {"prefactor_THz": 67.0, "log10_of_the_rate_per_second": {"r²SCAN": 11.1, "HSE06": 10.7, "DD-PBE0": 10.5, "HISS": 9.9, "HSE06, relaxed": 10.8}, "range_in_decades": 1.2, "H's_rate_over_D's": 2.2}}}, {"hop": "the proton moves to another O", "saddles_on_the_way": 1, "H_moves_Å": [1.74], "film's_change": {"furthest_move": "In by 0.49 Å", "bonds_broken": "1 In–O"}, "saddle": {"its_unstable_mode_moves_most": "H", "hydrogen": [{"nearest_O_Å": 1.191, "next_O_Å": 1.28, "between_those_O_Å": 2.46, "nearest_O's_metals": "Si at 1.66 Å (4 O), In at 2.32 Å (5 O)", "Bader_charge_e": 0.62}], "atoms_within_3.5_Å_of_the_moving_H_xyz": "H 0.00 0.00 0.00; O 0.63 -0.06 -1.01; O -0.50 0.05 1.18; Si 1.49 1.35 -1.14; In 0.93 -1.35 1.95; O -2.26 -0.77 -1.05; O -0.07 -2.59 0.39; In -2.56 -0.62 0.92; O 0.51 2.61 -0.86; In 1.24 -2.29 -1.20; O 2.54 1.47 0.12; In -1.46 2.76 -0.36; In -0.38 1.73 2.70; O -2.14 2.21 1.49; O 1.21 0.40 3.24", "imaginary_wavenumber_cm⁻¹": 810}, "end": {"hydrogen_is": "a hydroxyl", "hydrogen": [{"nearest_O_Å": 0.999, "next_O_Å": 1.72, "between_those_O_Å": 2.69, "nearest_O's_metals": "Si at 1.67 Å (4 O), In at 2.12 Å (5 O)", "Bader_charge_e": 0.66}]}, "end_over_the_start_eV": {"r²SCAN": 0.13, "HSE06": 0.08, "DD-PBE0": 0.07, "HISS": 0.05, "HSE06, relaxed": 0.14}, "barrier_eV": {"r²SCAN": 0.44, "HSE06": 0.44, "DD-PBE0": 0.45, "HISS": 0.47, "HSE06, relaxed": 0.49}, "barrier's_range_across_methods": {"eV": 0.05, "percent_of_their_mean": 11}, "zero-point_change_eV": -0.1, "rates": {"100 °C": {"prefactor_THz": 20.0, "log10_of_the_rate_per_second": {"r²SCAN": 7.3, "HSE06": 7.4, "DD-PBE0": 7.3, "HISS": 6.9, "HSE06, relaxed": 6.7}, "range_in_decades": 0.7, "H's_rate_over_D's": 3.2}, "250 °C": {"prefactor_THz": 7.8, "log10_of_the_rate_per_second": {"r²SCAN": 8.6, "HSE06": 8.7, "DD-PBE0": 8.6, "HISS": 8.3, "HSE06, relaxed": 8.2}, "range_in_decades": 0.5, "H's_rate_over_D's": 2.5}, "400 °C": {"prefactor_THz": 4.8, "log10_of_the_rate_per_second": {"r²SCAN": 9.4, "HSE06": 9.4, "DD-PBE0": 9.3, "HISS": 9.1, "HSE06, relaxed": 9.0}, "range_in_decades": 0.4, "H's_rate_over_D's": 2.1}}}, {"hop": "the proton moves to another O", "saddles_on_the_way": 1, "H_moves_Å": [2.98], "film's_change": {"furthest_move": "In by 0.37 Å"}, "saddle": {"its_unstable_mode_moves_most": "H", "hydrogen": [{"nearest_O_Å": 1.144, "next_O_Å": 1.29, "between_those_O_Å": 2.41, "nearest_O's_metals": "In at 2.14 Å (5 O), In at 2.24 Å (5 O), In at 2.27 Å (6 O)", "Bader_charge_e": 0.59}], "atoms_within_3.5_Å_of_the_moving_H_xyz": "H 0.00 0.00 0.00; O 0.58 -0.96 0.21; O -0.54 1.17 0.11; In 1.02 0.67 1.73; In -1.21 -2.00 -0.32; In 0.01 1.76 -1.79; O -2.26 -0.02 1.80; O -0.92 -1.94 -2.29; O -0.04 -0.60 3.19; O 2.20 2.22 0.92; O -1.37 -2.42 1.76; Si -1.49 -1.12 2.74; In 2.29 -2.36 0.64; O 2.02 1.60 -2.17; In -2.20 2.10 1.46; O 2.65 -0.69 2.01; O -0.86 0.61 -3.28", "imaginary_wavenumber_cm⁻¹": 703}, "end": {"hydrogen_is": "a hydroxyl", "hydrogen": [{"nearest_O_Å": 0.966, "next_O_Å": 2.02, "between_those_O_Å": 2.58, "nearest_O's_metals": "In at 2.13 Å (5 O), In at 2.34 Å (6 O), In at 2.44 Å (6 O)", "Bader_charge_e": 0.56}]}, "end_over_the_start_eV": {"r²SCAN": 0.23, "HSE06": 0.29, "DD-PBE0": 0.3, "HISS": 0.35}, "barrier_eV": {"r²SCAN": 0.82, "HSE06": 0.87, "DD-PBE0": 0.89, "HISS": 0.95}, "barrier's_range_across_methods": {"eV": 0.13, "percent_of_their_mean": 15}, "zero-point_change_eV": -0.14, "rates": {"100 °C": {"prefactor_THz": 210.0, "log10_of_the_rate_per_second": {"r²SCAN": 3.2, "HSE06": 2.6, "DD-PBE0": 2.4, "HISS": 1.5}, "range_in_decades": 1.8, "H's_rate_over_D's": 4.1}, "250 °C": {"prefactor_THz": 63.0, "log10_of_the_rate_per_second": {"r²SCAN": 5.9, "HSE06": 5.4, "DD-PBE0": 5.3, "HISS": 4.6}, "range_in_decades": 1.3, "H's_rate_over_D's": 2.8}, "400 °C": {"prefactor_THz": 34.0, "log10_of_the_rate_per_second": {"r²SCAN": 7.4, "HSE06": 7.0, "DD-PBE0": 6.9, "HISS": 6.4}, "range_in_decades": 1.0, "H's_rate_over_D's": 2.2}}, "notes": ["At the saddle, relaxing in HSE06 led to another structure, with a move of 0.5 Å, so that has no value.", "At the end, relaxing in HSE06 led to another structure, with a move of 0.6 Å, so that has no value."]}]}, {"charge": "−1", "start": {"hydrogen_is": "H on metal", "hydrogen": [{"nearest_O_Å": 2.504, "its_metals": "In at 1.70 Å (3 O)", "Bader_charge_e": -0.34}]}, "search": "22 relaxations at neighbouring places, 11 NEBs and 16 saddles", "ionising": "It can give electrons to the conduction band, as it becomes a hydroxyl. In r²SCAN the lowest such way found has its top 0.64 eV over the start. That is only an upper bound, and has no rate, since the band lies well over its true edge at this k-point. That way is lower than any hop that was found at this charge, so in r²SCAN it would probably ionise first.", "hops": [{"hop": "H moves among the metals", "saddles_on_the_way": 1, "H_moves_Å": [3.36], "film's_change": {"furthest_move": "O by 2.14 Å", "move_over_0.5_Å": "5 O and 1 Si", "bonds_broken": "4 In–O", "bonds_made": "2 In–O"}, "saddle": {"its_unstable_mode_moves_most": "H", "hydrogen": [{"nearest_O_Å": 2.214, "its_metals": "In at 1.72 Å (4 O), In at 2.24 Å (5 O)", "Bader_charge_e": -0.33}], "atoms_within_3.5_Å_of_the_moving_H_xyz": "H 0.00 0.00 0.00; In -0.11 1.71 -0.19; O 0.61 -1.06 1.85; In -1.19 -1.61 1.00; O -0.98 -1.77 -1.00; O -0.98 0.99 -2.13; O -0.64 1.70 1.86; O 1.97 -0.66 -1.83; O 1.97 1.93 -0.85; Si 2.84 0.61 -1.28; In 0.90 0.74 2.97; In 0.33 -0.24 -3.19", "imaginary_wavenumber_cm⁻¹": 143}, "end": {"hydrogen_is": "H on metal", "hydrogen": [{"nearest_O_Å": 2.566, "its_metals": "In at 1.85 Å (4 O), In at 1.90 Å (5 O)", "Bader_charge_e": -0.43}]}, "end_over_the_start_eV": {"r²SCAN": 0.0, "HSE06": -0.02, "DD-PBE0": 0.0, "HISS": -0.02, "HSE06, relaxed": -0.03}, "barrier_eV": {"r²SCAN": 0.68, "HSE06": 0.65, "DD-PBE0": 0.66, "HISS": 0.68, "HSE06, relaxed": 0.62}, "barrier's_range_across_methods": {"eV": 0.06, "percent_of_their_mean": 9}, "zero-point_change_eV": 0.0, "rates": {"100 °C": {"prefactor_THz": 5.1, "log10_of_the_rate_per_second": {"r²SCAN": 3.5, "HSE06": 3.9, "DD-PBE0": 3.8, "HISS": 3.6, "HSE06, relaxed": 4.3}, "range_in_decades": 0.8, "H's_rate_over_D's": 1.1}, "250 °C": {"prefactor_THz": 5.5, "log10_of_the_rate_per_second": {"r²SCAN": 6.2, "HSE06": 6.5, "DD-PBE0": 6.4, "HISS": 6.2, "HSE06, relaxed": 6.7}, "range_in_decades": 0.5, "H's_rate_over_D's": 1.1}, "400 °C": {"prefactor_THz": 5.6, "log10_of_the_rate_per_second": {"r²SCAN": 7.7, "HSE06": 7.9, "DD-PBE0": 7.8, "HISS": 7.7, "HSE06, relaxed": 8.1}, "range_in_decades": 0.4, "H's_rate_over_D's": 1.1}}}, {"hop": "from H on metal to a hydroxyl", "saddles_on_the_way": 1, "H_moves_Å": [1.37], "film's_change": {"furthest_move": "O by 0.55 Å", "move_over_0.5_Å": "2 O", "bonds_broken": "2 In–O"}, "saddle": {"its_unstable_mode_moves_most": "H", "hydrogen": [{"nearest_O_Å": 1.343, "next_O_Å": 2.53, "between_those_O_Å": 2.89, "nearest_O's_metals": "Si at 1.66 Å (4 O), In at 2.29 Å (6 O)", "its_metals": "In at 1.90 Å (3 O)", "Bader_charge_e": 0.09}], "atoms_within_3.5_Å_of_the_moving_H_xyz": "H 0.00 0.00 0.00; O 1.09 0.06 -0.79; In -1.66 -0.20 0.90; Si 1.54 -1.53 -0.58; O -1.29 1.49 -1.58; In 1.85 0.62 1.84; O 2.03 -1.50 0.99; O 0.31 -2.56 -0.87; O 1.02 2.38 1.04; In -0.63 2.82 -0.15; In 0.47 1.17 -2.69; O -2.75 -1.09 -0.86; O -2.32 1.88 0.90; O 0.30 0.38 3.23; In -1.39 -2.12 -2.14; O -0.25 -0.71 -3.34", "imaginary_wavenumber_cm⁻¹": 1089}, "end": {"hydrogen_is": "a hydroxyl", "hydrogen": [{"nearest_O_Å": 0.994, "next_O_Å": 2.28, "between_those_O_Å": 2.8, "nearest_O's_metals": "Si at 1.70 Å (4 O), In at 2.35 Å (6 O)", "Bader_charge_e": 0.51}], "trapped_electrons": {"of_the_highest_filled_level": "In with 3 O has 23% (and gains 0.74 e)"}}, "end_over_the_start_eV": {"r²SCAN": 0.4, "HSE06": 0.48, "DD-PBE0": 0.59, "HISS": 0.91, "HSE06, relaxed": 0.45}, "barrier_eV": {"r²SCAN": 0.73, "HSE06": 0.82, "DD-PBE0": 0.88, "HISS": 1.11, "HSE06, relaxed": 0.81}, "barrier's_range_across_methods": {"eV": 0.38, "percent_of_their_mean": 43}, "zero-point_change_eV": -0.08, "rates": {"100 °C": {"prefactor_THz": 560.0, "log10_of_the_rate_per_second": {"HSE06": 3.7, "DD-PBE0": 2.9, "HISS": -0.2, "HSE06, relaxed": 3.8}, "range_in_decades": 4.0, "H's_rate_over_D's": 2.9}, "250 °C": {"prefactor_THz": 220.0, "log10_of_the_rate_per_second": {"HSE06": 6.5, "DD-PBE0": 5.9, "HISS": 3.7, "HSE06, relaxed": 6.5}, "range_in_decades": 2.9, "H's_rate_over_D's": 2.0}, "400 °C": {"prefactor_THz": 140.0, "log10_of_the_rate_per_second": {"HSE06": 8.0, "DD-PBE0": 7.6, "HISS": 5.9, "HSE06, relaxed": 8.1}, "range_in_decades": 2.2, "H's_rate_over_D's": 1.7}}, "notes": ["At the saddle, in r²SCAN, the highest filled level lies over the conduction edge or within 0.3 eV of it, so in a larger cell the band may take its electrons.", "At the end, in r²SCAN, HSE06, HISS and relaxed HSE06, the highest filled level lies over the conduction edge or within 0.3 eV of it, so in a larger cell the band may take its electrons."]}]}], "note_on_the_runs": "A run of rough relaxations has up to four, with the time of all and the steps of the longest.", "run_times": ["rough r²SCAN relaxations of a search, in our DFT code, 9 runs (156 atoms): 152 to 729 s each on 4 vCPUs (AMD EPYC, Intel Xeon).", "rough r²SCAN bands, with their saddles and descents, in our DFT code, 44 runs (156 atoms): 134 to 8,313 s each on 4 vCPUs (AMD EPYC, Intel Xeon).", "r²SCAN saddle search and single point, in our DFT code, 6 runs (156 atoms): 573 to 980 s each on 8 vCPUs (Intel Xeon).", "single points in HSE06, DD-PBE0, HISS, with the search for lower states, in our DFT code, 10 runs (156 atoms): 35 to 90 s each on one H100.", "HSE06 saddle search and single point, in our DFT code, 5 runs (156 atoms): 27 to 63 s each on one H100.", "r²SCAN relaxation and single point, in our DFT code, 5 runs (156 atoms): 222 to 974 s each on 8 vCPUs (AMD EPYC 9755, Intel Xeon).", "HSE06 relaxation and single point, in our DFT code, 5 runs (156 atoms): 21 to 23 s each on one H100.", "the whole cell's rough r²SCAN force constants, by finite differences, in our DFT code, 7 runs (156 atoms): 135 to 150 s each on one H100."]}